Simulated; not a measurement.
{"title": "The residual resistivity of Ta (bcc) with Zn on sites of Ta, 3.0 for each 100 of all its sites", "composition, at.%": {"Ta": 97.0, "Zn": 3.0}, "the perfect crystal": "Ta (bcc), Im-3m (229)", "series": ["The residual resistivity of Ta (bcc) with Zn on sites of Ta", "The residual resistivity of Ta (bcc) with defects, about 3 for each 100 of all the crystal's sites", "The residual resistivity of metals with Zn on sites of the host, about 3 for each 100 of all the crystal's sites"], "method": "The Kubo–Greenwood formula, summed by our own script on the levels and velocities of plane-wave PAW DFT in VASP 6.6.1, in r²SCAN, PBEsol and LDA, all on structures that PBEsol relaxed at 400 eV on 2×2×2 k-points. Each method has one self-consistent run on each cell, on 8 other inequivalent k-points, at 400 eV, with a Gaussian smearing of 0.1 eV and the PBE PAW datasets Zn and Ta. The runs have no spin, and no moments were tried. A periodic cell conducts perfectly by itself, so each one's conductivity, as a mean over directions, was summed with an added scattering rate η of 0.1 to 0.5 eV (a Lorentzian's half width), and fitted to 1/(ρ + aη) + cη. The result is the cells' mean ρ, and the extrapolation is our own. The atoms are at rest, so it leaves out phonons, as well as grain boundaries, surfaces, spin–orbit coupling and localisation beyond the cell.", "structures found by": "Three supercells of different shapes each had 200 Ta sites. In each, 6 random Ta atoms were replaced by Zn. Each cell was shaken and relaxed on the learned potential PET-MAD, and PBEsol then relaxed its atoms and its cell. The disorder is frozen in, and wasn't annealed. We didn't calculate whether the crystal would hold so much, or would hold it in this form, so a real film may instead have other defects, clusters or a second phase.", "our tests": "We compared about 680 of our results with about 3 defects for each 100 sites, in PBEsol, with the dilute limit by another method and program, which they needn't match exactly. In hosts with ample carriers, about 530 defects with no spin gave a median of 0.99 times that limit, with four fifths between 0.78 and 1.22 times, and all between 0.3 and 2.5. Another 70 weak scatterers, whose limit is under 5 µΩ·cm, gave 0.8 to 2.3 times, and 34 that were run with spin 0.2 to 1.9. In semimetals and other hosts with few carriers, 46 gave 0.1 to 3.3 times. That leaves out the cases that we call unresolved and ten whose guests lay in another place, and no larger amount was compared. The functionals share these errors, so their spread is no bound on them.", "lab check": "This method narrowly passed its lab check on crystals. r²SCAN (or PBEsol, for three with moments) was off by a factor of 1.32 on average, where our limit for passing is 1.35, against the measured residual resistivities of 21 crystals with 2 to 26% of vacancies or solutes. It gave 0.6 to 1.3 times the measured value, but 3.5 times for one nitride whose perfect crystal is unstable. It put in the right order all ten pairs that differ only in amount, and whose measured values differ by over 20%. None had interstitials or exchanged atoms, and none was of NiAl, TiN, Ru, Mo, Rh or Ir.", "results": {"r²SCAN": {"the residual resistivity, in µΩ·cm": 15.3, "the same from each cell alone, µΩ·cm": [14.7, 16.9, 14.3], "the same from η of 0.2 to 0.6 eV, µΩ·cm": 15.9, "the same for the perfect crystal, which should give zero, µΩ·cm": 0.0, "states at the Fermi level, per eV and atom": 1.1, "the perfect crystal's states there": 1.2}, "PBEsol": {"the residual resistivity, in µΩ·cm": 15.4, "the same from each cell alone, µΩ·cm": [15.4, 17.0, 13.7], "the same from η of 0.2 to 0.6 eV, µΩ·cm": 15.9, "the same for the perfect crystal, which should give zero, µΩ·cm": 0.0, "states at the Fermi level, per eV and atom": 1.2, "the perfect crystal's states there": 1.3}, "LDA": {"the residual resistivity, in µΩ·cm": 15.4, "the same from each cell alone, µΩ·cm": [15.9, 16.9, 13.4], "the same from η of 0.2 to 0.6 eV, µΩ·cm": 16.0, "the same for the perfect crystal, which should give zero, µΩ·cm": 0.0, "states at the Fermi level, per eV and atom": 1.2, "the perfect crystal's states there": 1.3}}, "the methods' range, as % of their mean": 1, "the resistivity over the number of defects for each 100 of all the sites, µΩ·cm": {"r²SCAN": 5.1, "PBEsol": 5.1, "LDA": 5.1}, "each element's rough share of the states at the Fermi level within the atoms' spheres, in r²SCAN, %": {"Ta": 100, "Zn": 0}, "the relaxed cells, in PBEsol": {"density, g/cm³": 16.9, "the perfect crystal's density, g/cm³": 17.1, "swelling over the perfect crystal with as many sites, % by volume (unsure by 0.5 points or more)": -0.6, "the largest principal strain of any cell against the perfect crystal, at equal volumes, % (unsure by up to 2 points)": 0.2, "rms move of the atoms from their sites, Å": 0.02, "shortest and typical distance from an atom of the first element to the nearest of the second, Å": {"Zn–Zn": [2.77, 4.69], "Zn–Ta": [2.82, 2.83], "Ta–Ta": [2.78, 2.81]}}, "the first cell": {"vectors, Å": [[-3.269, -6.536, -13.067], [3.262, -13.067, 6.532], [-14.702, -1.638, 4.901]], "atoms, Å": [["Zn", -8.18, -11.43, -4.91], ["Zn", -9.79, -16.33, -0.01], ["Zn", -4.92, -11.44, 1.63], ["Zn", -13.05, -6.53, 3.26], ["Zn", -9.79, -3.27, 3.27], ["Zn", -8.18, -1.65, 1.66], ["Ta", -9.81, -19.6, -3.25], ["Ta", -8.18, -17.99, -4.87], ["Ta", -6.55, -16.34, -6.54], ["Ta", -6.54, -19.61, -3.26], ["Ta", -4.92, -17.98, -4.9], ["Ta", -3.28, -16.34, -6.53], ["Ta", -1.64, -14.71, -8.17], ["Ta", -1.63, -17.98, -4.91], ["Ta", -14.7, -14.71, -4.91], ["Ta", -13.06, -13.07, -6.53], ["Ta", -14.69, -17.98, -1.63], ["Ta", -13.07, -16.34, -3.27], ["Ta", -11.43, -14.71, -4.89], ["Ta", -9.81, -13.08, -6.54], ["Ta", -8.19, -11.44, -8.18], ["Ta", -6.54, -9.8, -9.8], ["Ta", -4.89, -8.17, -11.44], ["Ta", -13.07, -19.6, 0.0], ["Ta", -11.44, -17.99, -1.64], ["Ta", -9.8, -16.33, -3.28], ["Ta", -8.18, -14.69, -4.89], ["Ta", -6.54, -13.08, -6.55], ["Ta", -4.91, -11.44, -8.17], ["Ta", -3.27, -9.81, -9.82], ["Ta", -8.17, -18.0, -1.66], ["Ta", -6.55, -16.33, -3.27], ["Ta", -4.92, -14.71, -4.9], ["Ta", -3.29, -13.07, -6.53], ["Ta", -1.63, -11.43, -8.15], ["Ta", -4.92, -17.96, -1.63], ["Ta", -3.28, -16.34, -3.27], ["Ta", -1.66, -14.7, -4.9], ["Ta", 0.01, -16.33, -3.27], ["Ta", -16.32, -9.81, -6.55], ["Ta", -14.69, -8.16, -8.17], ["Ta", -14.71, -11.44, -4.92], ["Ta", -13.04, -9.81, -6.53], ["Ta", -11.43, -8.15, -8.17], ["Ta", -14.69, -14.71, -1.63], ["Ta", -13.07, -13.07, -3.27], ["Ta", -11.44, -11.44, -4.91], ["Ta", -9.83, -9.8, -6.57], ["Ta", -8.19, -8.18, -8.17], ["Ta", -6.55, -6.54, -9.8], ["Ta", -13.06, -16.34, -0.01], ["Ta", -11.44, -14.7, -1.64], ["Ta", -9.81, -13.08, -3.26], ["Ta", -6.54, -9.8, -6.55], ["Ta", -4.9, -8.17, -8.17], ["Ta", -3.26, -6.54, -9.81], ["Ta", -11.43, -17.98, 1.64], ["Ta", -8.17, -14.7, -1.66], ["Ta", -6.53, -13.06, -3.26], ["Ta", -4.91, -11.44, -4.92], ["Ta", -3.28, -9.8, -6.53], ["Ta", -16.33, -9.81, -3.26], ["Ta", -8.16, -17.98, 1.63], ["Ta", -6.54, -16.33, 0.0], ["Ta", -4.92, -14.71, -1.63], ["Ta", -3.29, -13.07, -3.26], ["Ta", -1.62, -11.44, -4.9], ["Ta", -3.27, -16.32, 0.0], ["Ta", -1.64, -14.7, -1.64], ["Ta", 0.01, -13.07, -3.27], ["Ta", 0.0, -16.33, 0.0], ["Ta", -14.69, -8.17, -4.91], ["Ta", -13.06, -6.55, -6.55], ["Ta", -14.7, -11.44, -1.63], ["Ta", -13.05, -9.81, -3.25], ["Ta", -11.44, -8.17, -4.91], ["Ta", -9.81, -6.54, -6.54], ["Ta", -13.07, -13.08, 0.0], ["Ta", -11.42, -11.45, -1.63], ["Ta", -9.82, -9.8, -3.26], ["Ta", -8.17, -8.17, -4.9], ["Ta", -6.55, -6.55, -6.53], ["Ta", -4.91, -4.9, -8.17], ["Ta", -13.06, -16.34, 3.27], ["Ta", -11.44, -14.7, 1.64], ["Ta", -9.79, -13.06, -0.01], ["Ta", -8.17, -11.44, -1.62], ["Ta", -6.53, -9.81, -3.25], ["Ta", -4.91, -8.17, -4.9], ["Ta", -3.27, -6.53, -6.54], ["Ta", -9.8, -16.34, 3.27], ["Ta", -8.15, -14.69, 1.64], ["Ta", -6.56, -13.08, -0.02], ["Ta", -4.91, -11.44, -1.64], ["Ta", -3.28, -9.81, -3.26], ["Ta", -1.64, -8.17, -4.9], ["Ta", -6.54, -16.33, 3.26], ["Ta", -4.92, -14.71, 1.61], ["Ta", -3.27, -13.07, -0.01], ["Ta", -1.64, -11.43, -1.63], ["Ta", -14.7, -11.43, 1.64], ["Ta", -1.65, -14.69, 1.64], ["Ta", -0.01, -13.07, 0.0], ["Ta", 1.63, -14.7, 1.63], ["Ta", -16.33, -6.54, -3.27], ["Ta", -14.69, -8.17, -1.62], ["Ta", -13.06, -6.53, -3.29], ["Ta", -13.07, -9.8, 0.01], ["Ta", -11.44, -8.16, -1.61], ["Ta", -9.8, -6.55, -3.26], ["Ta", -8.19, -4.9, -4.91], ["Ta", -13.07, -13.09, 3.28], ["Ta", -11.45, -11.44, 1.63], ["Ta", -9.79, -9.79, 0.0], ["Ta", -8.18, -8.17, -1.64], ["Ta", -6.55, -6.54, -3.27], ["Ta", -4.91, -4.9, -4.89], ["Ta", -11.42, -14.71, 4.89], ["Ta", -9.79, -13.07, 3.26], ["Ta", -8.17, -11.44, 1.64], ["Ta", -6.55, -9.79, -0.01], ["Ta", -4.91, -8.17, -1.62], ["Ta", -3.27, -6.53, -3.26], ["Ta", -1.62, -4.9, -4.89], ["Ta", -9.78, -16.34, 6.56], ["Ta", -8.17, -14.71, 4.91], ["Ta", -6.54, -13.07, 3.29], ["Ta", -3.27, -9.8, -0.01], ["Ta", -1.63, -8.16, -1.64], ["Ta", -4.92, -14.7, 4.89], ["Ta", -3.28, -13.08, 3.29], ["Ta", -1.64, -11.44, 1.64], ["Ta", -0.01, -9.79, 0.0], ["Ta", -1.65, -14.71, 4.91], ["Ta", -0.02, -13.07, 3.26], ["Ta", -13.05, -13.08, 6.54], ["Ta", -14.69, -4.91, -1.63], ["Ta", -14.71, -8.18, 1.64], ["Ta", -13.07, -6.55, 0.0], ["Ta", -11.44, -4.9, -1.63], ["Ta", -13.07, -9.81, 3.26], ["Ta", -11.42, -8.17, 1.63], ["Ta", -9.81, -6.52, 0.01], ["Ta", -8.17, -4.89, -1.62], ["Ta", -6.55, -3.26, -3.26], ["Ta", -11.43, -11.43, 4.9], ["Ta", -9.8, -9.82, 3.27], ["Ta", -8.18, -8.16, 1.64], ["Ta", -6.54, -6.54, 0.0], ["Ta", -4.92, -4.91, -1.64], ["Ta", -3.27, -3.27, -3.27], ["Ta", -11.42, -14.72, 8.18], ["Ta", -9.79, -13.07, 6.53], ["Ta", -8.17, -11.43, 4.89], ["Ta", -6.55, -9.79, 3.28], ["Ta", -4.91, -8.16, 1.63], ["Ta", -3.27, -6.54, 0.0], ["Ta", -1.65, -4.9, -1.63], ["Ta", -8.16, -14.71, 8.17], ["Ta", -6.55, -13.08, 6.53], ["Ta", -4.91, -11.44, 4.91], ["Ta", -3.28, -9.8, 3.27], ["Ta", -1.65, -8.17, 1.63], ["Ta", 0.0, -6.54, 0.0], ["Ta", -3.28, -13.06, 6.51], ["Ta", -1.64, -11.43, 4.89], ["Ta", -0.02, -9.8, 3.26], ["Ta", -0.02, -13.07, 6.53], ["Ta", 1.63, -11.44, 4.9], ["Ta", -14.69, -4.9, 1.63], ["Ta", -11.42, -4.89, 1.62], ["Ta", -9.8, -3.27, -0.01], ["Ta", -13.06, -9.8, 6.52], ["Ta", -11.42, -8.16, 4.9], ["Ta", -9.81, -6.52, 3.26], ["Ta", -8.18, -4.9, 1.64], ["Ta", -6.55, -3.28, 0.0], ["Ta", -11.43, -11.44, 8.16], ["Ta", -9.79, -9.81, 6.54], ["Ta", -8.19, -8.16, 4.9], ["Ta", -6.53, -6.53, 3.27], ["Ta", -4.92, -4.88, 1.62], ["Ta", -3.28, -3.27, 0.0], ["Ta", -1.65, -1.64, -1.63], ["Ta", -9.79, -13.07, 9.79], ["Ta", -8.16, -11.45, 8.18], ["Ta", -6.54, -9.81, 6.51], ["Ta", -4.91, -8.18, 4.9], ["Ta", -3.28, -6.54, 3.27], ["Ta", -1.64, -4.9, 1.63], ["Ta", 0.01, -3.26, 0.0], ["Ta", -1.63, -8.17, 4.9], ["Ta", 0.0, -6.53, 3.25], ["Ta", -13.05, -3.27, 3.26], ["Ta", -13.07, -6.54, 6.54], ["Ta", -11.43, -4.9, 4.92], ["Ta", -8.16, -4.91, 4.9], ["Ta", -6.53, -3.28, 3.28], ["Ta", -4.91, -1.64, 1.64], ["Ta", -14.68, -1.65, 4.89]]}, "run_times": ["relaxations with the learned potential PET-MAD, and not DFT, 4 runs (200 atoms): 17 to 104 s each on 4 vCPUs (AMD EPYC, Intel Xeon).", "PBEsol relaxation, in VASP, 8 runs (200 atoms): 259 to 3,180 s each on 32 vCPUs (AMD EPYC, Intel Xeon).", "r²SCAN single point with optical matrix elements, in VASP, 6 runs (200 atoms): 2,142 to 3,719 s each on 32 vCPUs (AMD EPYC, Intel Xeon).", "PBEsol single point with optical matrix elements, in VASP, 6 runs (200 atoms): 925 to 2,338 s each on 32 vCPUs (AMD EPYC, Intel Xeon).", "LDA single point with optical matrix elements, in VASP, 6 runs (200 atoms): 1,363 to 3,681 s each on 32 vCPUs (AMD EPYC, Intel Xeon)."]}